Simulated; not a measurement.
{"formula": "LiAlSi2O6", "space_group": "C2/c", "property": "orbital make-up of the electronic states", "method": {"name": "r²SCAN, with Löwdin's projections of the states", "program": "our DFT code", "known_error": "In our tests on 61 crystals, our DFT code and VASP agreed within 0.05 eV on a centre and 1 point on a share nine times in ten, but another choice of orbitals often changes a share by 10 to 60% of itself, and typically moves a centre by 0.1 eV, or by 0.3 for an early metal's d and 0.7 for a metal's p."}, "notes": ["Our DFT code projects the states on free atoms' orbitals, made orthogonal by Löwdin's method, and our own script averages over energy, so counts and shares are approximate.", "A shell's centre is the mean energy of the middle 80% of its filled states, over all its element's atoms, and its marks are the means around their 10% and 90% points. Its count includes its share of the bonds, so a formally empty shell has one too.", "What a shell has below the lowest energy that is counted, as in the 2s bands of N, O and F, is left out, so its count can be short.", "Energies are from the valence-band top, and states are counted down to −12 eV. A shell may have gaps between its marks, so its centre is a mean and needn't be a level. Weight in a distant band can pull a mark far out, and the centre too.", "The shares of the highest filled and the lowest empty state are means over any states that are degenerate with them. Those within 0.3 eV can differ, since a flatter band nearby can outweigh that state.", "The remaining notes are on the crystal's structure and ground state.", "The gap in r²SCAN is typically 20 to 30% too narrow, by our tests."], "caution": "Some of these results are doubtful; see the notes after them.", "values": {"filled_shells": {"Al 3p": {"electrons_per_atom": 0.7, "centre_eV": -4.18, "lower_mark_eV": -6.0, "upper_mark_eV": -2.1}, "Si 3p": {"electrons_per_atom": 0.9, "centre_eV": -4.6, "lower_mark_eV": -6.6, "upper_mark_eV": -1.8}, "O 2p": {"electrons_per_atom": 5.2, "centre_eV": -2.76, "lower_mark_eV": -6.2, "upper_mark_eV": -0.5}}, "shares_within_0.3_eV_of_the_valence_band_top_percent": {"O 2p": 97, "Si 3p": 1, "the rest": 2}, "shares_within_0.3_eV_of_the_conduction_band_bottom_percent": {"O 2p": 3, "Si 3p": 1, "Al 3p": 1, "the rest": 95}, "shares_of_the_highest_filled_state_percent": {"O 2p": 99, "the rest": 1}, "shares_of_the_lowest_empty_state_percent": {"O 2p": 1, "Si 3p": 1, "the rest": 99}}, "structure": {"cell": {"a": 9.495, "b": 8.388, "c": 5.221, "beta": 110.42}, "sites": [["Li", "4e", 0, 0.2284, 0.25], ["Al", "4e", 0, 0.5929, 0.25], ["Si", "8f", 0.2061, 0.0937, 0.7416], ["O", "8f", 0.1095, 0.4171, 0.1416], ["O", "8f", 0.1348, 0.2673, 0.6997], ["O", "8f", 0.1441, 0.0158, 0.4367]], "relaxed_in": "r²SCAN", "starting_structure": "a measured one from the Crystallography Open Database"}, "ground_state": {"method": "r²SCAN", "program": "our DFT code", "energy_above_hull_meV_per_atom": 7, "magnetic_order": "none"}, "notes_on_the_results": {"notes": ["The rest of the states lies in shells that aren't named, such as most elements' outer s, or in no orbital, as between the atoms. At the conduction-band bottom it is so large that the named shells are a poor description. Most metals' empty p shells aren't projected on, so their neighbours' counts and shares take in part of that weight."]}, "run_times": {"this_property": ["Our DFT code, r²SCAN single point with density of states (20 atoms, 80 k-points, 972-point k-mesh for the density of states): 23 s on 16 vCPUs (AMD EPYC)."]}}